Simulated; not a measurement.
{"formula": "BaAlCl5", "space_group": "C2/c", "property": "effective masses", "method": {"name": "r²SCAN+rVV10 without spin–orbit coupling or phonons, as the bare bands' conductivity masses, averaged over each edge's carriers at 300 K", "program": "The DFT code and BoltzTraP2 26.3.1", "known_error": "We have no test on bands as narrow as its holes', whose masses depend strongly on the functional, and whose real carriers often hop as small polarons, while in our tests the electrons' masses of 12 semiconductors were 8% off HSE06's."}, "notes": ["A carrier's mass is the harmonic mean over directions.", "The distance to the next band is the least at one k-point, among the states within 0.1 eV of the edge.", "The remaining notes are on the crystal's structure and ground state.", "The gap of a halide in r²SCAN+rVV10 is typically 25 to 35% too narrow, by our tests."], "values": {"electron_mass_mₑ": 0.52, "electron_masses_by_direction_mₑ": {"along b": 0.47, "at 15° from c": 0.52, "at 15° from the normal to the bc plane": 0.58}, "electron_density_of_states_mass_mₑ": 0.51, "effective_density_of_conduction_states_at_300_K_per_cm3": 9.2e+18, "conduction_bottom_at": "Γ", "distance_to_the_next_conduction_band_eV": 0.78, "hole_mass_mₑ": 11, "hole_masses_by_direction_mₑ": {"at 14° from the normal to the bc plane": 6.2, "at 14° from c": 18, "along b": 22}, "hole_density_of_states_mass_mₑ": 15, "effective_density_of_valence_states_at_300_K_per_cm3": 1.5e+21, "valence_top_at": "Γ", "distance_to_the_next_valence_band_eV": 0.0}, "structure": {"cell": {"a": 10.605, "b": 9.38, "c": 11.152, "beta": 118.19}, "sites": [["Ba", "4c", 0.25, 0.25, 0], ["Al", "4e", 0, 0.1918, 0.25], ["Cl", "4e", 0, 0.6624, 0.25], ["Cl", "8f", 0.1386, 0.3246, 0.2074], ["Cl", "8f", 0.1262, 0.0652, 0.4279]], "relaxed_in": "r²SCAN+rVV10", "starting_structure": "a calculated one from the Alexandria database"}, "ground_state": {"method": "r²SCAN+rVV10", "program": "dft", "energy_above_hull_meV_per_atom": 119, "magnetic_order": "none"}, "run_times": {"this_property": ["r²SCAN+rVV10 single point with band energies, 5 runs (14 atoms, 30 k-points): from 9 s (bands at 39 k-points) to 41 s (bands at 320 k-points) on 16 vCPUs (Intel Xeon), summing to 2.3 min.", "BoltzTraP2, band interpolation and Boltzmann transport (14 atoms, 6 bands, 503 irreducible k-points): 4 s on 4 vCPUs (Intel Xeon).", "Together these used 37 vCPU-minutes."]}}